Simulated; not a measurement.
{"formula": "Y2RuAuGa4", "space_group": "Amm2", "property": "orbital make-up of the electronic states", "method": {"name": "r²SCAN, with Löwdin's projections of the states", "program": "our DFT code", "known_error": "In our tests on 61 crystals, our DFT code and VASP agreed within 0.05 eV on a centre and 1 point on a share nine times in ten, but another choice of orbitals often changes a share by 10 to 60% of itself, and typically moves a centre by 0.1 eV, or by 0.3 for an early metal's d and 0.7 for a metal's p."}, "notes": ["Our DFT code projects the states on free atoms' orbitals, made orthogonal by Löwdin's method, and our own script averages over energy, so counts and shares are approximate.", "A shell's centre is the mean energy of the middle 80% of its filled states, over all its element's atoms, and its marks are the means around their 10% and 90% points. Its count includes its share of the bonds, so a formally empty shell has one too.", "Energies are from the Fermi level, and states are counted down to −12 eV, or −17 for Y 4d, Ga 4s and Ga 4p. A shell may have gaps between its marks, so its centre is a mean and needn't be a level. Weight in a distant band can pull a mark far out, and the centre too.", "Densities of states are of both spins, and are converged to about 5%, except beside narrow peaks and in dips. Those at the Fermi level are averaged over about 0.1 eV, so beside a steep edge they take in its tail.", "The rest of the states lies in shells that aren't named, such as most elements' outer s, or in no orbital, as between the atoms. Most metals' empty p shells aren't projected on, so their neighbours' counts and shares take in part of that weight.", "The d shell of Y is wide enough to take in part of the neighbours' states, so its weight in the filled states and at the Fermi level can be too high.", "These states are calculated without spin–orbit coupling, which would split Au 5d."], "values": {"filled_shells": {"Y 4d": {"electrons_per_atom": 2.1, "centre_eV": -2.51, "lower_mark_eV": -7.0, "upper_mark_eV": -0.3}, "Ru 4d": {"electrons_per_atom": 7.5, "centre_eV": -1.78, "lower_mark_eV": -3.6, "upper_mark_eV": -0.5}, "Au 5d": {"electrons_per_atom": 9.4, "centre_eV": -5.54, "lower_mark_eV": -6.7, "upper_mark_eV": -4.0}, "Ga 4s": {"electrons_per_atom": 1.1, "centre_eV": -6.64, "lower_mark_eV": -9.1, "upper_mark_eV": -2.3}, "Ga 4p": {"electrons_per_atom": 2.2, "centre_eV": -2.98, "lower_mark_eV": -7.1, "upper_mark_eV": -0.5}}, "states_at_the_fermi_level_per_eV_per_atom": 0.55, "mean_states_per_eV_per_atom_in_ranges_from_the_fermi_level": {"−1.5 to 0 eV": 0.66, "−0.3 to 0 eV": 0.71, "0 to 0.3 eV": 0.45, "0 to 1.5 eV": 0.34}, "shares_at_the_fermi_level_percent": {"Y 4d": 34, "Ga 4p": 31, "Ru 4d": 24, "Ga 4s": 4, "Au 5d": 2, "the rest": 6}, "states_at_the_fermi_level_per_eV_per_atom_of_its_element": {"Y 4d": 0.73, "Ru 4d": 1.04, "Au 5d": 0.096, "Ga 4s": 0.039, "Ga 4p": 0.34}}, "structure": {"cell": {"a": 6.734, "b": 4.332, "c": 10.24}, "sites": [["Y", "2a", 0, 0, 0], ["Y", "2b", 0.5, 0, 0.1647], ["Ru", "2a", 0, 0, 0.2857], ["Au", "2b", 0.5, 0, 0.8746], ["Ga", "4c", 0.1905, 0, 0.7106], ["Ga", "4c", 0.2985, 0, 0.4473]], "relaxed_in": "r²SCAN", "starting_structure": "a calculated one from the Open Quantum Materials Database"}, "ground_state": {"method": "r²SCAN", "program": "our DFT code", "energy_above_hull_meV_per_atom": 79, "magnetic_order": "none"}, "notes_on_the_results": {"notes": ["Within 1.5 eV of the Fermi level the density of states, per eV and atom and averaged over about 0.1 eV, is highest (0.76) at −1.30 eV. It stays above half of that from −2.83 to +0.28 eV, which reaches beyond those 1.5 eV. Within 1.5 eV of the Fermi level it is lowest (0.21) at +0.80 eV."]}, "run_times": {"this_property": ["Our DFT code, r²SCAN single point with density of states (8 atoms, 486 k-points, 2,890-point k-mesh for the density of states): 52 s on 16 vCPUs (AMD EPYC)."]}}